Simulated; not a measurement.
{"formula": "BaTe", "space_group": "Fm-3m", "property": "relaxed structure and ground state", "method": {"name": "revPBE+D3", "program": "dft", "in_general": "The crystal is relaxed with density functional theory in a plane-wave PAW code, using revPBE+D3, with spin. That is revPBE, a GGA functional, with the D3(BJ) correction for dispersion forces. DFT starts from a learned potential's guess (PET-MAD or PET-OMat) where that lies near the starting structure, and from the starting structure too where the guess goes far. A few collinear magnetic orders are tried wherever a moment survives, and the relaxation keeps the starting symmetry unless such an order lowers it. All this is at 0 K, for perfectly ordered crystals, without zero-point energy, spin–orbit coupling or a Hubbard U.", "caveats": ["Spin–orbit coupling, which is left out, may narrow this gap. In our tests on 257 tellurides, pooled over methods from PBE and r²SCAN to hybrids and G₀W₀, it took 0.2 eV off the gap in the median, and up to 0.6."]}, "values": {"volume_Å3_per_atom": 42.13, "density_g_per_cm3": 5.22, "formation_energy_eV_per_atom": -1.787, "band_gap_eV": 1.65, "least_direct_gap_eV": 2.0, "magnetic_order": "none"}, "structure": {"cell": {"a": 6.959}, "sites": [["Ba", "4a", 0, 0, 0], ["Te", "4b", 0.5, 0.5, 0.5]], "relaxed_in": "revPBE+D3", "starting_structure": "a measured one from the Crystallography Open Database", "before_relaxation": {"space_group": "Fm-3m", "cell": {"a": 6.986}, "sites": [["Ba", "4a", 0, 0, 0], ["Te", "4b", 0.5, 0.5, 0.5]]}}, "measured": ["Measured at an unlisted temperature: a = 6.986 Å (Wyckoff, Crystal Structures, volume 1, 1963; COD 9008602). The relaxed volume is 1.1% smaller."], "notes_on_the_results": {"notes": ["Relaxed BaTe: space group Fm-3m, 2 atoms in the primitive cell, 42.13 Å³ per atom, 5.22 g/cm³", "Neighbours: Ba has 6 Te at 3.48 Å [BaTe₆ octahedron]. Te has 6 Ba at 3.48 Å.", "Formation energy: −1.787 eV per atom, from bcc Ba (space group Im-3m) and trigonal Te (space group P3_121).", "Magnetism: no moments survive from a start with parallel spins.", "Band gap (revPBE+D3): 1.65 eV, indirect, from Γ to X. The least direct gap is 2.00 eV, at X. Spin–orbit coupling, which is left out, may narrow this gap. In our tests on 257 tellurides, pooled over methods from PBE and r²SCAN to hybrids and G₀W₀, it took 0.2 eV off the gap in the median, and up to 0.6."]}, "run_times": {"this_calculation": ["revPBE+D3 single point (2 atoms, 5×5×5 k-mesh, spin-polarised): 1 s on 4 vCPUs (AMD EPYC).", "revPBE+D3 relaxation, 2 runs (2 atoms): 2 s (5×5×5 k-mesh, 5 steps) and 2 s (432 k-points, 3 steps) on 4 vCPUs (AMD EPYC).", "revPBE+D3 single point with band energies, 3 runs (2 atoms, 5×5×5 k-mesh): from 1 s (bands at 47 k-points) to 1 s (bands at 6 k-points) on 4 vCPUs (AMD EPYC), summing to 3 s.", "s-dftd3, D3 dispersion energies at several volumes (2 atoms): 1 s on 4 vCPUs (AMD EPYC).", "Together these used 36 vCPU-seconds."]}}